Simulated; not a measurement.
{"formula": "La3Ru8B6", "space_group": "Fmmm", "property": "Bader charges", "method": {"name": "r²SCAN, with Bader's analysis of the density", "program": "our DFT code", "known_error": "In our tests on over 100 crystals, our DFT code's and VASP's mean charges of an element differed by 0.01 e in the median, and by about 0.3 e at most, in perchlorates, where our DFT code's match a calculation with all the electrons."}, "notes": ["Sites are numbered by element in the order of the structure's list, and are given only where an element's atoms differ by 0.05 e or more.", "A Bader charge is not an oxidation state: in a salt it's usually smaller, and in an alloy it also counts how the atoms share the space.", "Our own script averages the atoms' charges, and gives any maximum of the density on a bond between two like atoms of a non-metal or metalloid to those atoms.", "Electrons between the atoms, as in an electride, count as an atom's unless the density has a maximum there."], "values": {"mean_charges_e": {"La": 1.48, "Ru": -0.31, "B": -0.33}, "charges_of_unlike_sites_e": {"La1": 1.43, "La2": 1.51, "Ru1": -0.41, "Ru2": -0.34, "Ru3": -0.24}, "mean_basin_volumes_Å3": {"La": 19.1, "Ru": 16.0, "B": 8.8}}, "structure": {"cell": {"a": 5.56, "b": 9.779, "c": 17.546}, "sites": [["La", "4a", 0, 0, 0], ["La", "8i", 0, 0, 0.181], ["Ru", "8f", 0.25, 0.25, 0.25], ["Ru", "8i", 0, 0, 0.4135], ["Ru", "16j", 0.25, 0.25, 0.0859], ["B", "8h", 0, 0.3302, 0], ["B", "16m", 0, 0.1647, 0.329]], "relaxed_in": "r²SCAN", "starting_structure": "a calculated one from the Materials Project"}, "ground_state": {"method": "r²SCAN", "program": "our DFT code", "energy_above_hull_meV_per_atom": 42, "magnetic_order": "none"}, "run_times": {"this_property": ["Our DFT code, r²SCAN single point with Bader charges (17 atoms, 375 k-points): 25 s on 16 vCPUs (AMD EPYC)."]}}